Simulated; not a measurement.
{"formula": "Cu11Mn13O32", "space_group": "C2/m", "property": "band gap", "method": {"name": "HSE06, without phonons or spin–orbit coupling", "program": "dft", "known_error": "In our tests HSE06 and r²SCAN disagreed on which magnets are half-metals, as on Co₂MnSi and Co₂FeSi, and we have no test of one spin's gap against measurement."}, "notes": ["HSE06 exaggerates a metal's splitting of the spins, and can make a half-metal of one that really has no such gap, or no moments.", "The calculation keeps the crystal's symmetry, so it could miss a gap that needs orbitals or charges to order, or atoms to pair.", "The remaining notes are on the crystal's structure and ground state.", "r²SCAN binds monovalent Cu in oxides too weakly against divalent Cu and the metal, by about 0.1 eV for each Cu atom in our test against measurement. So it makes Cu₂O unstable against CuO and Cu, though the real one is stable.", "r²SCAN+U can choose the wrong magnetic order, or give one to a crystal that really has none."], "caution": "The crystal's structure or ground state is in some doubt; see the notes after the results.", "values": {"band_gap_eV": 0.0, "gap_of_one_spin_eV": 2.51, "sizes_of_the_largest_moments_within_atomic_spheres_μB": {"Mn": 3.38, "Cu": 0.74, "O": 0.13}}, "structure": {"cell": {"a": 10.393, "b": 5.778, "c": 19.392, "beta": 97.07}, "sites": [["Cu", "2a", 0, 0, 0], ["Cu", "4i", 0.1026, 0, 0.2841], ["Cu", "4i", 0.1487, 0, 0.4679], ["Cu", "4i", 0.3506, 0, 0.0337], ["Cu", "4i", 0.3746, 0, 0.6246], ["Cu", "4i", 0.4029, 0, 0.2189], ["Mn", "2d", 0, 0.5, 0.5], ["Mn", "4i", 0.1243, 0, 0.8757], ["Mn", "4i", 0.2502, 0, 0.7494], ["Mn", "8j", 0.1248, 0.249, 0.1246], ["Mn", "8j", 0.1246, 0.25, 0.6248], ["O", "4i", 0.0702, 0, 0.1811], ["O", "4i", 0.0674, 0, 0.6803], ["O", "4i", 0.1838, 0, 0.0707], ["O", "4i", 0.1825, 0, 0.5696], ["O", "4i", 0.3196, 0, 0.9312], ["O", "4i", 0.3171, 0, 0.43], ["O", "4i", 0.43, 0, 0.8193], ["O", "4i", 0.4326, 0, 0.32], ["O", "8j", 0.0416, 0.271, 0.4328], ["O", "8j", 0.0439, 0.2287, 0.9297], ["O", "8j", 0.2047, 0.2253, 0.8184], ["O", "8j", 0.2089, 0.2712, 0.3174]], "relaxed_in": "r²SCAN+U (U = 1.7 eV on Mn)", "starting_structure": "a calculated one from the Materials Project"}, "ground_state": {"method": "r²SCAN+U", "program": "dft", "energy_above_hull_meV_per_atom": 20, "band_gap_eV": 0.0, "magnetic_order": "ferrimagnetic", "kind_of_order_is_decided_in_this_method": false}, "notes_on_the_results": {"notes": ["The bands touch, cross or nearly do, so any gap is under 0.05 eV.", "The band edges aren't followed once the gap has closed, so how far the bands overlap or have crossed is unknown.", "It is a half-metal in HSE06: the minority spin has a gap of 2.51 eV, with the Fermi level about 0.9 eV above the gap's lower edge.", "In r²SCAN+U it is a half-metal too.", "The remaining notes are on the crystal's structure and ground state.", "The crystal comes out as a metal with its U, which suits insulators: a U favours moments, and an order of charges or orbitals that would open a gap can be missed."]}, "run_times": {"this_property": ["HSE06 single point with band energies, 2 runs (56 atoms, 12 k-points, bands at 5 k-points, spin-polarised): 4.9 to 9.1 min each on 32 vCPUs (Intel Xeon).", "PBEsol+U single point, 6 runs (56 atoms, 9 k-points, spin-polarised): 57 s to 2.6 min each on 4 vCPUs (Intel Xeon), summing to 9.4 min.", "PBEsol+U search for the lowest filling of the orbitals (56 atoms, 9 k-points, spin-polarised, light settings): 3.0 min on 4 vCPUs (Intel Xeon).", "Together these used 8.3 vCPU-hours."]}}